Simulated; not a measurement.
{"material": "amorphous SiO₂/largely crystalline HfO₂ with an oxide layer of 50% Ce and 50% Ga", "family": "dipole layers between amorphous silica and largely crystalline hafnia", "design": {"dopant": "Ce", "codopant": "Ga", "share": 50}, "added_cations_1e14_per_cm2": {"Ce": 3.63, "Ga": 3.63}, "method": "Learned potentials made this structure. NEP89 quenched the two films, and PET-MAD relaxed them, and then, with every mass set to 25 u, melted the middle of the stack at 5000 K, held it at 3200 K for 4.5 ps, cooled it to 1400 K in 9 ps and then to 100 K, and relaxed it. r²SCAN at 500 eV (PAW, Γ point, dipole correction) then relaxed it for up to 12 steps, towards 0.12 eV/Å. Atoms tagged 0 stayed where the potentials put them, and those tagged 2 moved as one body. The undoped stacks' and crystalline oxides' values were calculated beforehand in the DFT code, with the same PAW files. A threshold shift is the vacuum step of a blank, which is the same stack with a layer of HfO₂, less this stack's.", "check_against_measurements": "This method missed its check: for six elements, differences between mean shifts were 0.32 V off, where 0.25 was allowed and predicting no change gives 0.44. That supports a large change's direction, and not its size. The other quantities are unchecked. No measured shift was compared for Ce. No measured shift was compared for Ga.", "limits": "There is no silicon channel, gate metal or fixed charge, and the layer was put at the interface by hand. The potentials have no explicit long-range electrostatics. PET-MAD's energies favour large dipoles more than r²SCAN's do, so it probably exaggerates differences between layers. The slab's free faces can set its gap. The melt's height is fixed by an assumed volume for each oxide, which the added thickness mostly repeats.", "note": "This is one small glass. Its step scatters from glass to glass by 0.6 to 1.2 V, depending on the layer, so only the mean of many is a prediction. A state's shares are as the DFT code divides it among the atoms, and another division would give other shares.", "zero_of_the_shifts": "The blank only adds HfO₂ to HfO₂, which should shift nothing, yet its vacuum step lies 0.26 ± 0.05 V from that of the stack with no layer, for an unknown cause. So the zero of these shifts is unsure by about that much, and those from the blank were mostly more negative than the measured ones. This layer's mean shift is negative from the blank and positive from the stack with no layer, so the calculation doesn't show which way it moves a threshold.", "threshold_shift_of_all_cells_V": {"mean": -0.253, "standard_error": 0.059, "cells": 126, "mean_from_the_stack_with_no_layer": 0.024}, "r2SCAN": {"vacuum_step_hafnia_less_silica_eV": -1.373, "slab_gap_eV": 1.51, "highest_filled_state_shares": {"Si": 0.0, "O": 0.95, "Hf": 0.05, "Ce": 0.0, "Ga": 0.0}, "lowest_empty_state_shares": {"Si": 0.0, "O": 0.03, "Hf": 0.0, "Ce": 0.97, "Ga": 0.0}, "threshold_shift_V": -0.468, "largest_force_left_eV_per_angstrom": 0.099, "dopants": {"Ce": {"effective_coordination_number": 3.84, "oxygen_bond_angstrom": 2.148, "share_of_its_oxygens_on_Si": 0.71, "share_of_its_oxygens_on_Hf": 0.14}, "Ga": {"effective_coordination_number": 4.25, "oxygen_bond_angstrom": 1.881, "share_of_its_oxygens_on_Si": 0.53, "share_of_its_oxygens_on_Hf": 0.47}}, "Si_O_Si_bridges": 38, "oxygens_on_one_Si": 20, "O_O_bonds": 0}, "structure_from_the_learned_potentials": {"cell_angstrom": [10.5, 10.5, 29.0], "elements": "Si O O O O Si Si O O O Si O Si O O Si Si O Si Si O O O O O O O Si O O Si O O O O O O O Si O Si Si O O Si O Si O O O O Si O O O O Si O O O Si O O Si O O Si O O Si Si Si O O O O Hf O O Hf Hf O O O O O Hf O O O O O Hf O O O Hf O O O O O O Hf O O Hf Hf Hf O O O O O Hf O O Hf Hf Hf O O Hf O O Hf O O O O Hf Hf O O Hf O Hf O Hf Hf O Hf Hf O O Ce O Ce O Ga O O O O O O O Ce Ga O O Ga O O Ga Ce", "tags": "1111101001001000110101010100110100111100100110101001001000011110010110111121112112111211121211222122111121221212211111122222212121221122221222221111111111111111111111", "positions_angstrom": [[9.629, 2.63, 12.218], [6.315, 0.34, 14.071], [3.072, 8.768, 14.057], [7.224, 9.803, 16.308], [7.116, 4.515, 15.871], [1.683, 9.349, 5.894], [9.48, 6.14, 9.548], [3.358, 4.165, 8.49], [4.925, 0.256, 5.652], [6.238, 2.994, 13.582], [9.61, 0.079, 6.079], [5.833, 0.377, 8.119], [3.356, 1.824, 11.444], [0.012, 7.313, 8.771], [5.95, 8.423, 5.322], [5.747, 9.278, 8.388], [8.254, 3.355, 9.683], [2.332, 6.648, 15.544], [7.364, 8.308, 6.166], [3.389, 5.433, 15.176], [2.105, 6.207, 7.738], [4.429, 5.101, 16.468], [8.967, 1.576, 5.9], [3.653, 7.876, 19.633], [4.511, 8.769, 7.443], [5.366, 8.788, 9.862], [7.072, 8.589, 7.75], [4.584, 9.181, 5.849], [6.824, 4.082, 10.042], [2.28, 0.658, 11.874], [1.116, 0.447, 8.199], [4.719, 1.452, 12.226], [8.209, 4.13, 6.591], [3.106, 8.949, 5.171], [7.216, 5.668, 12.804], [2.927, 8.722, 10.84], [9.544, 4.436, 9.609], [4.324, 5.779, 13.932], [8.014, 2.541, 6.823], [8.266, 6.064, 8.491], [5.336, 1.613, 13.741], [0.682, 6.831, 7.366], [0.907, 7.991, 6.288], [8.503, 2.541, 11.081], [4.226, 7.804, 10.506], [1.533, 2.036, 8.184], [7.682, 0.162, 15.04], [8.243, 2.182, 8.394], [1.738, 5.172, 10.363], [2.145, 10.183, 7.206], [6.48, 2.259, 6.415], [1.718, 9.774, 11.106], [10.131, 0.107, 7.636], [10.202, 5.732, 6.71], [9.319, 3.567, 13.587], [7.892, 6.78, 5.997], [8.597, 5.654, 6.941], [3.987, 2.076, 7.224], [8.492, 9.428, 5.759], [9.271, 6.725, 11.009], [6.07, 5.61, 16.387], [3.841, 6.516, 9.579], [9.85, 1.142, 12.731], [5.31, 1.259, 6.856], [0.48, 10.253, 5.2], [3.532, 1.876, 9.834], [3.064, 2.584, 8.422], [1.181, 10.324, 9.686], [4.902, 7.113, 11.79], [2.675, 5.5, 9.057], [2.461, 8.314, 15.487], [1.599, 4.258, 11.729], [0.336, 0.208, 20.215], [8.176, 1.668, 15.378], [2.063, 9.284, 22.015], [8.817, 3.244, 18.316], [0.262, 9.394, 18.602], [5.548, 0.305, 18.208], [9.061, 9.284, 22.014], [4.004, 9.455, 18.372], [1.977, 6.678, 19.633], [3.813, 8.958, 23.828], [3.53, 8.837, 16.551], [0.503, 3.099, 11.509], [0.478, 2.605, 19.441], [2.059, 1.311, 21.814], [0.122, 4.241, 18.256], [2.045, 5.087, 18.325], [1.275, 7.602, 17.926], [5.562, 4.032, 22.014], [7.295, 2.668, 20.182], [9.063, 4.036, 22.017], [7.334, 9.529, 18.277], [1.084, 2.045, 14.892], [3.812, 1.265, 23.768], [0.311, 6.517, 23.778], [3.814, 10.397, 22.297], [7.43, 8.007, 19.863], [7.312, 6.516, 23.773], [2.063, 4.036, 22.012], [0.229, 5.372, 20.122], [7.313, 0.193, 20.092], [3.836, 0.149, 20.164], [5.586, 1.6, 19.749], [0.315, 3.706, 23.827], [2.71, 2.486, 17.564], [5.562, 7.811, 23.404], [0.311, 10.399, 22.298], [5.669, 6.876, 19.66], [7.311, 3.706, 23.829], [0.15, 4.765, 16.197], [0.311, 8.959, 23.827], [9.06, 1.312, 21.817], [3.701, 2.675, 19.939], [3.823, 4.025, 18.449], [6.093, 7.012, 15.62], [7.005, 8.441, 12.989], [9.039, 1.636, 19.703], [9.076, 6.876, 19.736], [9.061, 7.812, 23.404], [9.063, 6.563, 21.82], [3.814, 6.516, 23.776], [5.562, 2.56, 23.403], [5.56, 1.311, 21.817], [0.312, 1.266, 23.77], [2.11, 1.391, 19.642], [7.31, 8.957, 23.828], [9.361, 5.82, 18.022], [5.56, 6.559, 21.82], [5.669, 8.276, 18.211], [9.062, 2.56, 23.403], [2.061, 7.813, 23.407], [8.934, 9.81, 14.353], [7.374, 5.448, 20.176], [0.312, 5.151, 22.305], [5.563, 9.282, 22.012], [3.813, 5.149, 22.302], [7.313, 1.265, 23.774], [10.331, 6.902, 16.514], [7.313, 5.148, 22.302], [2.061, 6.563, 21.823], [2.062, 2.561, 23.4], [7.313, 10.399, 22.3], [3.812, 3.707, 23.828], [2.035, 10.367, 18.274], [5.225, 7.987, 13.905], [0.252, 8.019, 20.109], [8.857, 7.57, 12.938], [0.895, 8.8, 15.665], [7.233, 4.071, 18.863], [0.615, 9.202, 12.149], [9.179, 8.23, 17.831], [9.445, 6.865, 14.77], [9.16, 0.229, 18.27], [5.656, 3.172, 18.334], [3.018, 3.389, 11.878], [4.007, 5.406, 20.012], [5.803, 4.824, 11.886], [0.618, 3.968, 14.568], [2.54, 4.078, 15.12], [4.174, 1.682, 14.851], [2.741, 2.32, 15.732], [1.175, 5.008, 13.077], [6.277, 5.688, 18.023], [7.734, 3.289, 14.689], [0.48, 0.002, 13.983]]}, "structure_after_r2SCAN": {"cell_angstrom": [10.5, 10.5, 29.0], "elements": "Si O O O O Si Si O O O Si O Si O O Si Si O Si Si O O O O O O O Si O O Si O O O O O O O Si O Si Si O O Si O Si O O O O Si O O O O Si O O O Si O O Si O O Si O O Si Si Si O O O O Hf O O Hf Hf O O O O O Hf O O O O O Hf O O O Hf O O O O O O Hf O O Hf Hf Hf O O O O O Hf O O Hf Hf Hf O O Hf O O Hf O O O O Hf Hf O O Hf O Hf O Hf Hf O Hf Hf O O Ce O Ce O Ga O O O O O O O Ce Ga O O Ga O O Ga Ce", "tags": "1111101001001000110101010100110100111100100110101001001000011110010110111121112112111211121211222122111121221212211111122222212121221122221222221111111111111111111111", "positions_angstrom": [[9.888, 2.499, 12.092], [6.635, 0.207, 13.864], [3.388, 8.662, 13.832], [7.626, 9.571, 16.055], [7.588, 4.358, 15.702], [1.683, 9.349, 5.894], [9.524, 6.091, 9.498], [3.358, 4.165, 8.49], [4.925, 0.256, 5.652], [6.509, 2.87, 13.492], [9.61, 0.079, 6.079], [5.833, 0.377, 8.119], [3.539, 1.756, 11.379], [0.012, 7.313, 8.771], [5.95, 8.423, 5.322], [5.747, 9.278, 8.388], [8.363, 3.309, 9.661], [2.728, 6.519, 15.338], [7.364, 8.308, 6.166], [3.797, 5.29, 15.019], [2.105, 6.207, 7.738], [4.898, 4.97, 16.254], [8.967, 1.576, 5.9], [4.257, 7.72, 19.35], [4.511, 8.769, 7.443], [5.446, 8.763, 9.863], [7.072, 8.589, 7.75], [4.584, 9.181, 5.849], [6.962, 4.041, 10.078], [2.493, 0.569, 11.835], [1.116, 0.447, 8.199], [4.949, 1.402, 12.09], [8.209, 4.13, 6.591], [3.106, 8.949, 5.171], [7.453, 5.623, 12.761], [3.018, 8.654, 10.715], [9.632, 4.399, 9.513], [4.702, 5.668, 13.768], [8.014, 2.541, 6.823], [8.266, 6.064, 8.491], [5.634, 1.48, 13.585], [0.682, 6.831, 7.366], [0.907, 7.991, 6.288], [8.702, 2.462, 11.019], [4.324, 7.736, 10.46], [1.533, 2.036, 8.184], [8.007, -0.007, 14.819], [8.243, 2.182, 8.394], [1.788, 5.187, 10.372], [2.145, 10.183, 7.206], [6.48, 2.259, 6.415], [1.86, 9.722, 11.039], [10.131, 0.107, 7.636], [10.202, 5.732, 6.71], [9.631, 3.421, 13.465], [7.892, 6.78, 5.997], [8.597, 5.654, 6.941], [3.987, 2.076, 7.224], [8.492, 9.428, 5.759], [9.402, 6.607, 10.983], [6.54, 5.471, 16.17], [3.906, 6.462, 9.542], [10.151, 1.013, 12.584], [5.31, 1.259, 6.856], [0.48, 10.253, 5.2], [3.605, 1.817, 9.772], [3.064, 2.584, 8.422], [1.216, 10.319, 9.686], [5.049, 7.071, 11.727], [2.675, 5.5, 9.057], [2.89, 8.199, 15.301], [1.781, 4.175, 11.653], [0.959, 0.021, 19.921], [8.539, 1.473, 15.174], [2.697, 9.109, 21.746], [9.438, 3.069, 18.064], [0.877, 9.244, 18.298], [6.145, 0.154, 17.942], [9.696, 9.109, 21.744], [4.618, 9.295, 18.084], [2.577, 6.55, 19.388], [4.448, 8.783, 23.558], [4.133, 8.609, 16.236], [0.729, 2.998, 11.349], [1.065, 2.441, 19.286], [2.693, 1.136, 21.544], [0.749, 4.061, 18.103], [2.653, 4.966, 18.085], [1.886, 7.456, 17.668], [6.196, 3.857, 21.744], [7.907, 2.497, 19.911], [9.697, 3.861, 21.748], [7.943, 9.349, 18.035], [1.445, 1.921, 14.77], [4.446, 1.09, 23.498], [0.945, 6.342, 23.509], [4.448, 10.222, 22.028], [8.02, 7.85, 19.618], [7.947, 6.341, 23.504], [2.698, 3.861, 21.743], [0.854, 5.214, 19.883], [7.936, 0.02, 19.812], [4.444, -0.03, 19.878], [6.194, 1.439, 19.483], [0.949, 3.531, 23.557], [3.15, 2.397, 17.403], [6.196, 7.636, 23.134], [0.946, 10.224, 22.029], [6.26, 6.73, 19.419], [7.945, 3.531, 23.559], [0.678, 4.593, 16.047], [0.946, 8.784, 23.557], [9.694, 1.137, 21.547], [4.314, 2.502, 19.693], [4.417, 3.888, 18.254], [6.585, 6.845, 15.366], [7.266, 8.376, 12.783], [9.644, 1.458, 19.438], [9.678, 6.739, 19.505], [9.696, 7.637, 23.135], [9.698, 6.388, 21.55], [4.448, 6.341, 23.506], [6.196, 2.385, 23.134], [6.194, 1.136, 21.548], [0.946, 1.091, 23.5], [2.719, 1.222, 19.377], [7.945, 8.782, 23.558], [9.95, 5.639, 17.838], [6.194, 6.384, 21.55], [6.27, 8.122, 17.959], [9.697, 2.386, 23.133], [2.696, 7.638, 23.138], [9.246, 9.641, 14.123], [7.996, 5.277, 19.898], [0.947, 4.976, 22.035], [6.198, 9.107, 21.742], [4.447, 4.974, 22.033], [7.947, 1.09, 23.505], [10.903, 6.693, 16.341], [7.947, 4.973, 22.032], [2.695, 6.388, 21.553], [2.697, 2.386, 23.13], [7.948, 10.224, 22.031], [4.446, 3.532, 23.558], [2.659, 10.222, 17.962], [5.564, 7.976, 13.811], [0.878, 7.867, 19.835], [9.123, 7.461, 12.897], [1.37, 8.762, 15.578], [7.843, 3.903, 18.591], [0.827, 9.089, 12.114], [9.759, 8.062, 17.611], [9.95, 6.779, 14.653], [9.769, 0.076, 17.96], [6.246, 3.017, 18.074], [3.212, 3.33, 11.802], [4.618, 5.244, 19.783], [5.973, 4.817, 11.888], [0.98, 3.793, 14.436], [2.989, 3.92, 14.897], [4.505, 1.426, 14.725], [3.127, 2.199, 15.581], [1.399, 4.904, 13.012], [6.771, 5.536, 17.795], [8.072, 3.102, 14.522], [0.776, -0.094, 13.904]]}, "run_times": ["melt and quench of 2 cells with the learned potential PET-MAD, 64 runs (166 atoms): 2,570 to 5,156 s each on 4 vCPUs (AMD EPYC, Intel Xeon).", "r²SCAN relaxation, 128 runs (166 atoms): 388 to 4,850 s each on 16 vCPUs (AMD EPYC, Intel Xeon).", "HSE06 single point, 4 runs (166 atoms): 879 to 1,239 s each on 16 vCPUs (AMD EPYC, Intel Xeon)."]}